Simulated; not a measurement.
{"formula": "C18H14O2S2", "space_group": "P-1", "property": "Bader charges", "method": {"name": "r²SCAN+rVV10, with Bader's analysis of the density", "program": "our DFT code", "known_error": "In our tests on over 100 crystals, our DFT code's and VASP's mean charges of an element differed by 0.01 e in the median, and by about 0.3 e at most, in perchlorates, where our DFT code's match a calculation with all the electrons."}, "notes": ["Sites are numbered by element in the order of the structure's list, and are given only where an element's atoms differ by 0.05 e or more.", "A Bader charge is not an oxidation state: in a salt it's usually smaller, and in an alloy it also counts how the atoms share the space.", "Our own script averages the atoms' charges, and gives any maximum of the density on a bond between two like atoms of a non-metal or metalloid to those atoms."], "caution": "The crystal's structure or ground state is in some doubt; see the notes after the results.", "values": {"mean_charges_e": {"C": 0.05, "H": 0.07, "O": -1.19, "S": 0.22}, "charges_of_unlike_sites_e": {"C1": -0.03, "C2": -0.22, "C3": -0.2, "C4": -0.01, "C5": 0.0, "C6": 0.0, "C7": -0.03, "C8": -0.04, "C9": 0.97, "H1": 0.12, "H2": 0.13, "H3": 0.03, "H4": 0.1, "H5": 0.09, "H6": 0.06, "H7": 0.0}, "mean_basin_volumes_Å3": {"C": 10.6, "H": 6.2, "O": 19.2, "S": 23.7}}, "structure": {"cell": {"a": 3.784, "b": 9.793, "c": 10.636, "alpha": 112.28, "beta": 91.45, "gamma": 93.22}, "sites": [["C", "2i", 0.0198, 0.4229, 0.4742], ["C", "2i", 0.0629, 0.8275, 0.7053], ["C", "2i", 0.0674, 0.9116, 0.252], ["C", "2i", 0.1084, 0.0736, 0.8584], ["C", "2i", 0.1031, 0.6729, 0.6517], ["C", "2i", 0.1807, 0.9282, 0.8343], ["C", "2i", 0.1816, 0.646, 0.1652], ["C", "2i", 0.1982, 0.784, 0.2645], ["C", "2i", 0.3399, 0.5302, 0.1935], ["H", "2i", 0.0597, 0.6223, 0.065], ["H", "2i", 0.1809, 0.1679, 0.9517], ["H", "2i", 0.1603, 0.3801, 0.5405], ["H", "2i", 0.2429, 0.6329, 0.7203], ["H", "2i", 0.3175, 0.8924, 0.9059], ["H", "2i", 0.3292, 0.7996, 0.3619], ["H", "2i", 0.4524, 0.5652, 0.2997], ["O", "2i", 0.3584, 0.4021, 0.1135], ["S", "2i", 0.1356, 0.0821, 0.3857]], "relaxed_in": "r²SCAN+rVV10", "starting_structure": "a measured one from the Crystallography Open Database"}, "ground_state": {"method": "r²SCAN+rVV10", "program": "our DFT code", "energy_above_hull_meV_per_atom": 237, "magnetic_order": "none"}, "notes_on_the_results": {"notes": ["The remaining notes are on the crystal's structure and ground state.", "Its volume ends 8% smaller than in the measured structure from which it began. The calculation leaves out thermal and zero-point expansion.", "In our tests on crystals of molecules, so narrow a gap in r²SCAN+rVV10 was typically 25 to 40% narrower than HSE06's, which may itself be too narrow."]}, "run_times": {"this_property": ["Our DFT code, r²SCAN+rVV10 single point with Bader charges (36 atoms, 120 k-points): 13 s on 16 vCPUs (AMD EPYC)."]}}